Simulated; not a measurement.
{"formula": "MgZnSe2", "space_group": "Pmc2_1", "property": "Seebeck coefficient against doping and temperature", "of": {"carriers": "electrons"}, "method": {"name": "Boltzmann equation at a constant relaxation time, on HSE06's bands with spin–orbit coupling, as our own script fitted them to its levels and r²SCAN's", "program": "The DFT code and BoltzTraP2 26.3.1", "known_error": "In our only tests with gaps over 1 eV in r²SCAN, on three oxides and TiCoSb, whose gaps reach 2.2 eV, it fell short of all 14 measured coefficients, typically by a third."}, "notes": ["BoltzTraP2 interpolated the bands from 122 k-points that symmetry leaves distinct, and misses further points near the edges by about 1 meV.", "Each mass is that of one parabolic band with as many electrons and the same conductivity or Seebeck coefficient.", "The values without an axis are for grains of all orientations side by side.", "While one sign of carrier conducts, the coefficient depends on how the relaxation time changes with energy, and not on its length. The second set of values has scattering in proportion to the density of states, which in doped crystals missed measurements by more, nearly always falling short, and sometimes had the wrong sign.", "The highest power factor is sought among the dopings of 10¹⁷ to 10²¹ per cm³ that give the coefficient the carriers' own sign, and leave the Fermi level within 0.5 eV of the gap.", "Doping only moves the Fermi level in the static crystal's bands, which is crude at 10²¹ per cm³. Phonon drag and polarons are left out, and whether the crystal can be so doped or so heated isn't calculated.", "The remaining notes are on the crystal's structure and ground state.", "The gap in r²SCAN+rVV10 is typically 20 to 30% too narrow, by our tests."], "caution": "Some of these results are doubtful; see the notes after them.", "values": {"net_doping_per_cm3": [1e+18, 1e+19, 1e+20, 1e+21], "seebeck_coefficient_microvolt_per_K": {"300 K": [-272, -106, -27, null], "600 K": [-362, -176, -54, null], "900 K": [-416, -226, -80, null]}, "seebeck_coefficient_with_scattering_by_density_of_states_microvolt_per_K": {"300 K": [-224, -71, -11, null], "600 K": [-310, -130, -24, null], "900 K": [-361, -173, -38, null]}, "seebeck_coefficient_by_axis_microvolt_per_K": {"a": {"300 K": [-273, -106, -28, null], "600 K": [-363, -178, -55, null], "900 K": [-418, -227, -82, null]}, "b": {"300 K": [-272, -105, -27, null], "600 K": [-361, -176, -54, null], "900 K": [-416, -225, -79, null]}, "c": {"300 K": [-272, -105, -27, null], "600 K": [-361, -176, -53, null], "900 K": [-415, -224, -77, null]}}, "conductivity_over_relaxation_time_1e18_per_ohm_m_s": {"300 K": [0.16, 1.5, 12, null], "600 K": [0.15, 1.4, 12, null], "900 K": [0.14, 1.4, 12, null]}, "conductivity_over_relaxation_time_by_axis_1e18_per_ohm_m_s": {"a": {"300 K": [0.17, 1.6, 13, null], "600 K": [0.16, 1.6, 13, null], "900 K": [0.15, 1.5, 13, null]}, "b": {"300 K": [0.14, 1.4, 11, null], "600 K": [0.14, 1.3, 11, null], "900 K": [0.13, 1.3, 11, null]}, "c": {"300 K": [0.15, 1.5, 12, null], "600 K": [0.15, 1.4, 12, null], "900 K": [0.14, 1.4, 11, null]}}, "fermi_level_above_the_conduction_band_bottom_eV": {"300 K": [-0.01, 0.09, 0.39, null], "600 K": [-0.08, 0.06, 0.38, null], "900 K": [-0.18, 0.02, 0.37, null]}, "conductivity_mass_in_electron_masses": {"300 K": [0.18, 0.19, 0.23, null], "600 K": [0.19, 0.2, 0.24, null], "900 K": [0.2, 0.21, 0.24, null]}, "seebeck_mass_in_electron_masses": {"300 K": [0.18, 0.18, 0.2, null], "600 K": [0.18, 0.18, 0.2, null], "900 K": [0.18, 0.18, 0.2, null]}, "highest_power_factor_over_relaxation_time_1e10_W_per_m_K2_s": {"300 K": 1.7, "600 K": 4.7, "900 K": 8.4}, "doping_at_that_power_factor_per_cm3": {"300 K": 7e+18, "600 K": 2e+19, "900 K": 3e+19}, "seebeck_coefficient_at_that_power_factor_microvolt_per_K": {"300 K": -129, "600 K": -134, "900 K": -137}, "gap_of_these_bands_eV": 2.88}, "structure": {"cell": {"a": 4.081, "b": 7.11, "c": 6.685}, "sites": [["Mg", "2a", 0, 0.1706, 0], ["Zn", "2b", 0.5, 0.3363, 0.4994], ["Se", "2a", 0, 0.1738, 0.3841], ["Se", "2b", 0.5, 0.3436, 0.8662]], "relaxed_in": "r²SCAN+rVV10", "starting_structure": "a calculated one from the Alexandria database"}, "ground_state": {"method": "r²SCAN+rVV10", "program": "dft", "energy_above_hull_meV_per_atom": 27, "magnetic_order": "none"}, "notes_on_the_results": {"notes": ["The bands are r²SCAN's, corrected by a fit to HSE06's own levels at 40 k-points. Near the edges the fit misses a point that is left out of it by about 1 meV, on average.", "The bands have a gap of 2.88 eV, against a gap of 2.43 eV in r²SCAN with spin–orbit coupling.", "Within 0.3 eV of their bottom, the conduction bands have minima at Γ (one valley).", "A null Seebeck coefficient at one doping is where the Fermi level would lie over 0.5 eV beyond the gap, which wasn't calculated."]}, "run_times": {"this_property": ["r²SCAN single point, 2 runs (8 atoms): 7 s (54 k-points) and 10 s (192 k-points) on 4 vCPUs (AMD EPYC).", "r²SCAN single point with band energies, 2 runs (8 atoms, 54 k-points): 8 s (bands at 4 k-points) and 16 s (bands at 78 k-points) on 4 vCPUs (AMD EPYC).", "r²SCAN+SOC single point with band energies, 3 runs (8 atoms, 54 k-points): from 12 s (bands at 25 k-points) to 21 s (bands at 65 k-points) on 16 vCPUs (AMD EPYC), summing to 53 s.", "r²SCAN+SOC single point with band energies, 3 runs (8 atoms, 54 k-points): from 21 s (bands at 4 k-points) to 29 s (bands at 10 k-points) on 4 vCPUs (AMD EPYC), summing to 73 s.", "Gaussian-process model of a hybrid's correction to the bands, 3 runs: 1 to 2 s each on 4 vCPUs (Intel Xeon), summing to 5 s.", "HSE06+SOC single point with band energies, 2 runs (8 atoms, 24 k-points, light settings): 1.8 min (bands at 12 k-points) and 2.6 min (bands at 18 k-points) on 16 vCPUs (AMD EPYC).", "BoltzTraP2, band interpolation and Boltzmann transport (8 atoms, 16 bands, 122 irreducible k-points): 12 s on 4 vCPUs (Intel Xeon).", "BoltzTraP2, band interpolation and search for valleys (8 atoms, 16 bands, 122 irreducible k-points): 8 s on 4 vCPUs (Intel Xeon).", "Together these used 93 vCPU-minutes."]}}